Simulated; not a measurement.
{"formula": "Na2PuCdSb2", "space_group": "Pmc2_1", "property": "plasma frequency and Fermi velocity", "method": {"name": "r²SCAN+rVV10", "program": "The DFT code and BoltzTraP2 26.3.1", "known_error": "In our tests on 28 metals, its plasma frequencies missed the measured ones by 13% in the median and were mostly too high, most of all in the magnets Fe and FeSn, at 1.7 and 2.6 times the measured."}, "notes": ["BoltzTraP2 interpolated the bands from 300 irreducible k-points. The sums over the Fermi surface are at 300 K, without spin–orbit coupling. The plasma frequency is Drude's, unscreened. All electrons are taken to have one mean free path λ, which isn't calculated. Correlations that make electrons heavier are left out.", "In reality an actinide's 5f bands are much changed by spin–orbit coupling and by correlation, which are left out, so these figures are only a rough guide wherever those bands reach the Fermi level.", "These are the figures of the magnetic order that is given, and can change much with that order.", "The remaining notes are on the crystal's structure and ground state.", "A partly filled 5f shell has several states in r²SCAN, and a calculation can end in one that is up to 0.1 eV per atom above the lowest, with another gap and another ranking of the magnetic orders. In our tests, r²SCAN's volumes for metals with moments on plutonium ran from 6% too small to 10% too large.", "The ground state's moments on plutonium are the spins alone, without the orbital moments that spin–orbit coupling brings. The real moments on plutonium, and their order, may be quite different, and in many such metals they vanish.", "DFT can miss strong correlation in the 5f bands of plutonium, so the real states at the Fermi level may be quite different.", "r²SCAN+rVV10 can give a metal moments that are too large, or that the real one lacks, and can choose the wrong order."], "caution": "The crystal's structure or ground state is in some doubt; see the notes after the results.", "structure": {"cell": {"a": 4.684, "b": 9.2, "c": 7.646}, "sites": [["Na", "2a", 0, 0.1654, 0], ["Na", "2b", 0.5, 0.0756, 0.3162], ["Pu", "2a", 0, 0.4505, 0.3682], ["Cd", "2b", 0.5, 0.3149, 0.6999], ["Sb", "2a", 0, 0.1601, 0.5934], ["Sb", "2b", 0.5, 0.3733, 0.0857]], "relaxed_in": "r²SCAN+rVV10", "starting_structure": "a calculated one from the Alexandria database"}, "values": {"plasma_frequency_eV": 0.97, "rms_fermi_velocity_1e5_m_per_s": 1.72, "resistivity_times_mean_free_path_1e-16_ohm_m2": 116, "lowest_plasma_frequency_eV": 0.83, "highest_plasma_frequency_eV": 1.04, "resistivity_times_mean_free_path_along_best_axis_1e-16_ohm_m2": 85.0, "resistivity_times_mean_free_path_along_worst_axis_1e-16_ohm_m2": 146, "spin_polarisation_of_current_percent": 21}, "ground_state": {"method": "r²SCAN+rVV10", "program": "dft", "energy_above_hull_meV_per_atom": 28, "magnetic_order": "ferromagnetic", "kind_of_order_is_decided_in_this_method": false}, "notes_on_the_results": {"notes": ["The plasma frequency is 1.04 eV along b, 1.02 along a and 0.83 along c, with a root mean square of 0.97.", "The resistivity times λ is 85.0 × 10⁻¹⁶ Ω m² along a, 140 along c and 146 along b, with a harmonic mean of 116.", "The mean plasma frequency is 0.75 eV for the majority spin and 0.61 eV for the minority spin, which add in squares. In these sums the two spins have 0.30 and 0.03 states per eV and atom, with root-mean-square velocities of 1.41 and 3.48 × 10⁵ m/s. With one relaxation time, the current's spin polarisation is 21%, in favour of the majority spin.", "The remaining notes are on the crystal's structure and ground state.", "The magnetic order is undecided, since the lowest states are too close to rank with confidence.", "Spin–orbit coupling takes the ground state's density of states at the Fermi level from 0.31 to 0.53 per eV per atom. So large a change may come from a sharp peak, and is then unreliable."]}, "run_times": {"this_property": ["r²SCAN+rVV10 single point with band energies, 5 runs (12 atoms, 320 k-points, spin-polarised): from 12 min (bands at 54 k-points) to 14 min (bands at 320 k-points) on 16 vCPUs (Intel Xeon), summing to 65 min.", "BoltzTraP2, band interpolation and Boltzmann transport, 3 runs (12 atoms, 12 bands): from 4 s (54 irreducible k-points) to 4 s (300 irreducible k-points) on 4 vCPUs (AMD EPYC), summing to 12 s.", "Together these used 17 vCPU-hours."]}}